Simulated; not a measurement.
{"formula": "Sr2Ca6Mg", "space_group": "C2/m", "property": "electric field gradients and quadrupole couplings", "method": {"name": "r²SCAN", "program": "dft", "known_error": "In our tests on 74 crystals, 83 quadrupole couplings of various elements lay typically 10% from the measured ones, and within 25% four times in five, though small ones can be far off."}, "notes": ["The gradients are for atoms at rest. Vzz is the tensor's principal value of largest size. A coupling is the size of eQVzz/h, for the isotope's tabulated quadrupole moment Q (Stone, IAEA, INDC(NDS)-0833, 2021). A site's number counts its element's sites in the structure's order."], "caution": "Some of these results are doubtful; see the notes after them.", "structure": {"cell": {"a": 9.922, "b": 19.43, "c": 4.112, "beta": 100.43}, "sites": [["Sr", "4g", 0, 0.1504, 0], ["Ca", "4i", 0.3144, 0, 0.1619], ["Ca", "8j", 0.1589, 0.3317, 0.323], ["Mg", "2c", 0, 0, 0.5]], "relaxed_in": "r²SCAN", "starting_structure": "a calculated one from the Alexandria database"}, "values": {"sites": {"Sr": {"Vzz_1e21_V_per_m2": -2.08, "asymmetry": 0.57, "isotope": "87Sr", "quadrupole_coupling_size_MHz": 15.3, "highest_NQR_line_MHz": 2.49}, "Ca1": {"Vzz_1e21_V_per_m2": 0.74, "asymmetry": 0.89, "isotope": "43Ca", "quadrupole_coupling_size_MHz": 0.732, "highest_NQR_line_MHz": 0.144}, "Ca2": {"Vzz_1e21_V_per_m2": 0.96, "asymmetry": 0.56, "isotope": "43Ca", "quadrupole_coupling_size_MHz": 0.947, "highest_NQR_line_MHz": 0.196}, "Mg": {"Vzz_1e21_V_per_m2": -0.46, "asymmetry": 0.74, "Vzz_axis": "at 89° to its shortest bond (to Sr)", "isotope": "25Mg", "quadrupole_coupling_size_MHz": 2.21, "highest_NQR_line_MHz": 0.611}}}, "ground_state": {"method": "r²SCAN", "program": "dft", "energy_above_hull_meV_per_atom": 66, "magnetic_order": "none"}, "notes_on_the_results": {"notes": ["At Sr, Ca1 and Ca2, a coarser mesh of k-points may change the gradient by up to a quarter, or by 0.04 × 10²¹ V/m² where it is small.", "Where the asymmetry is near 1, Vzz's sign and axis say little."]}, "run_times": {"this_property": ["r²SCAN single point with electric field gradients, 2 runs (9 atoms): 8 s (480 k-points) and 17 s (1,152 k-points) on 16 vCPUs (AMD EPYC)."]}}